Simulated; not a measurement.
{"formula": "Cu2InGaTe4", "space_group": "I-42m", "property": "barrier to an ion's migration", "of": {"ion": "Cu", "charge": 1, "mechanism": "interstitial", "path": "the easiest"}, "method": {"name": "r²SCAN+rVV10 in a supercell, on paths from nudged elastic bands in the learned potential PET-MAD", "program": "The DFT code, with UPET 0.3.1 and ASE 3.30 for the paths", "known_error": "For insulators' own interstitials we have compared only four barriers with measurements, and plain r²SCAN was 0.2 to 0.4 eV too low for F in three fluorites, and 0.06 for Ag in AgBr."}, "notes": ["The barrier is the least energy, above the lowest form of one isolated interstitial, at which the hops that were found join into an endless path. The energy to make the interstitial, its binding to other defects, and zero-point motion are left out.", "The potential's own figures, the hops' lengths, the neighbours at the saddle and the size corrections come from structures that the learned potential PET-MAD relaxed and DFT didn't. The potential was trained on r²SCAN, and has no notion of charge.", "Each energy has its own size correction, for the strain between the defect and its periodic copies, which the potential finds in a cell of 320 atoms.", "The search follows a limited number of forms and hops, and can miss a lower path.", "Fixed settings of the search for hops, unless a run says otherwise: BFGS relaxes the defect's forms to 0.015 eV/Å or for 150 steps, whichever comes first. Each hop is first relaxed halfway along, in up to 5 of the roomiest ways past the atoms in between. Only hops that may bear on a barrier, and a few more, get a band, by one of those ways. Another way gets one only if its middle lies below that band's top, so a lower way can be missed. A band starts with 5 to 9 images between its ends, and has springs of 1 eV/Å² and the improved tangent. FIRE moves it to 0.3 eV/Å or for 25 steps, and then, with its top image climbing and looser limits for the others, to 0.04 eV/Å or for 80 steps. A band that passes a resting place is split there. A top image that hasn't settled is then moved on its own, by BFGS. A hop is given up if its ends relax to other places, if over 0.12 eV/Å is left on its top image, or if an atom jumps over 2.2 Å between images. In a larger cell BFGS relaxes each form and saddle to 0.01 eV/Å or for 110 steps, with a saddle kept from moving along its unstable mode, or along its band if none is found. It counts as lost there if its fastest atom's distance to one of its 4 nearest neighbours changes by over 0.3 Å. Any band still running 120 minutes into the search is stopped, and so is any relaxation at 180 minutes.", "Fixed settings of the denser bands in PET-MAD: up to 12 hops that still have no saddle, and may decide the easiest path or the barrier that was asked for, get such bands from two starts, and keep the lower. Those have 7 to 35 images between their ends, whatever number the run has set, and springs of 5 eV/Å². FIRE moves them whole for up to 250 steps, and only then do their top images climb, by BFGS. They are given up 220 minutes into the search, and in this potential the search's other two limits on time are 180 minutes longer than usual.", "Fixed settings of DFT's correction of a hop: it takes up to 10 quasi-Newton steps, which start from the potential's force constants and move no atom over 0.2 Å. They end once the next is predicted to change the energy by under 0.02 eV, or 0.06 after the last that is allowed, and that change is added. A saddle whose first forces reach 0.15 eV/Å (rms) is also tested by a step off it, if any step is left.", "The values leave out spin–orbit coupling.", "The remaining notes are on the crystal's structure and ground state.", "The ground state's two gaps alone don't show whether spin–orbit coupling has inverted the bands.", "r²SCAN+rVV10 puts Cu's and Ag's filled d levels too high, so such a compound's gap is typically 0.6 to 1.1 eV too narrow, and can close.", "With spin–orbit coupling a gap in r²SCAN+rVV10 is usually too narrow, unless the bands are inverted, so it needn't be nearer the real one than the gap without."], "structure": {"cell": {"a": 6.108, "c": 12.145}, "sites": [["Cu", "4d", 0, 0.5, 0.25], ["In", "2a", 0, 0, 0], ["Ga", "2b", 0, 0, 0.5], ["Te", "8i", 0.2376, 0.2376, 0.3631]], "relaxed_in": "r²SCAN+rVV10", "starting_structure": "a calculated one from the Alexandria database"}, "values": {"barrier_eV": 0.18, "path_crosses_the_crystal": "in the ab plane", "hops_calculated_in_DFT": [{"between": "form A and form D", "length_Å": 2.34, "saddle_above_the_lowest_form_eV": 0.18}, {"between": "form A and form C", "length_Å": 2.26, "saddle_above_the_lowest_form_eV": 0.18}], "energy_above_the_lowest_form_eV": {"form A": 0.0, "form C": 0.03, "form B": 0.04, "form D": 0.09}, "neighbours_of_the_moving_ion": {"at_the_limiting_saddle": "1 Ga at 2.72 Å, 4 Te at 2.74 to 3.07 Å and 2 Cu at 2.42 to 2.76 Å", "nearest_other_atom_there": "In at 2.81 Å", "nearest_Ga_there_had_they_not_moved": "2.61 Å"}, "size_correction_in_the_barrier_eV": 0.0, "by_the_learned_potential_alone": {"barrier_eV": 0.27, "energies_along_the_limiting_hop_without_size_correction_eV": [0.0, 0.05, 0.14, 0.24, 0.27, 0.23, 0.18], "limiting_hop_bows_by_Å": 0.5}}, "ground_state": {"method": "r²SCAN+rVV10", "program": "dft", "energy_above_hull_meV_per_atom": 4, "magnetic_order": "none"}, "notes_on_the_results": {"notes": ["The supercell has 64 atoms and repeats every 12.2 Å, with the crystal's lattice held. The interstitial is made by adding Cu⁺, against a uniform background charge, so no polaron goes with it. The crystal's gap is too narrow to tell whether the interstitial keeps that charge, or passes some of it to the bands.", "As the potential relaxes it, without DFT, the interstitial can rest in several forms. Form A is at (0.08, 0.43, 0.54), with 3 Te at 2.62 Å, 1 Ga at 2.80 Å, 1 In at 2.81 Å and 1 Cu at 2.55 Å. Form B, which is as low, is at (0.00, 0.50, 0.00), with 4 Te at 2.73 to 2.77 Å, 2 In at 3.11 to 3.22 Å, 2 Ga at 3.14 to 3.18 Å and 2 Cu at 2.84 Å. Form C, which is 0.13 eV higher, is at (0.32, 0.32, 0.17), with 1 Ga at 2.65 Å, 3 Te at 2.65 Å and 2 Cu at 2.44 Å. Form D, which is 0.17 eV higher, is at (0.16, 0.16, 0.17), with 3 Te at 2.63 to 2.70 Å, 1 In at 2.70 Å and 2 Cu at 2.45 Å.", "For the lowest interstitial, the limiting saddle, the other forms and the other saddle, DFT's energy is that of a structure which the potential relaxed and DFT didn't, since DFT's forces on it were already small. The path also needs 1 other kind of hop, with a lower saddle, which this calculation left to the potential. The path that was followed crosses the crystal along ⟨110⟩. With other hops, which only the potential followed here and puts no higher than the limiting one, a path crosses the crystal in the ab plane.", "On the potential's interstitial and saddle, r²SCAN+rVV10 found forces of 0.03 eV/Å (rms), for which the change from relaxing, under 0.02 eV, was only estimated.", "Of 32 candidate hops, the potential has a finished band for 29. The search dropped 2 of the 32 beforehand, for lying over about 5 eV halfway or for sliding to another resting place. With no correction for the cell's size, it has the limiting hop's top at 0.27 eV. The lowest hops that this calculation left to the potential are one from form A to form B, of 0.81 Å, with its top at 0.02 eV; one from form A to form A, of 1.28 Å along ⟨201⟩, at 0.02 eV; one from form A to form A, of 1.32 Å along ⟨201⟩, at 0.02 eV. Those with no finished band include one from form D to form D, in which 2 atoms move, by 2.48 and 2.48 Å, whose roughly relaxed middle lies at 0.51 eV.", "No barrier is given for all three directions, since with the charge of Cu as a simple ion, the saddle's supercell has no gap left, so either that isn't its charge or the supercell is too small.", "In the supercell the potential has 0.27 eV for the saddle that limits its own easiest path, and on the same structures, with no atom moved, a second potential, PET-OMat, has 0.14 eV."]}, "run_times": {"this_property": ["The learned potential PET-MAD, relaxations and nudged elastic bands for an interstitial's hops, then single points of the smaller cell in PET-OMat (65 atoms, at least 29 paths, minima and saddles relaxed again with 321 atoms): 32 min on 16 vCPUs (AMD EPYC).", "The learned potential PET-MAD, finite-difference Hessian to precondition DFT's steps, 6 runs (65 atoms): 41 to 63 s each on 4 vCPUs (AMD EPYC), summing to 5.9 min.", "r²SCAN+rVV10 single point, 6 runs (65 atoms, 4 k-points, charged cell): 25 to 32 s each on 16 vCPUs (AMD EPYC), summing to 2.7 min.", "Together these used 9.5 vCPU-hours."]}}